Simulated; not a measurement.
{"formula": "Ni2MnV3(PO4)6", "space_group": "P1", "property": "orbital make-up of the electronic states", "method": {"name": "r²SCAN+U (U = 2.4 eV on Ni, 1.7 eV on Mn and 1 eV on V), with Löwdin's projections of the states", "program": "our DFT code", "known_error": "In our tests on eleven compounds of Cr to Ni, VASP's U, which acts on other orbitals than our DFT code's, gave the d states 1 to 9 points more of the valence edge, in one made the lowest empty state another band's, and moved the d states' centre up by up to 0.4 eV and the anion's p down by up to 0.6 in the five where those were compared, while another choice of orbitals often changes a share by 10 to 60% of itself."}, "notes": ["Our DFT code projects the states on free atoms' orbitals, made orthogonal by Löwdin's method, and our own script averages over energy, so counts and shares are approximate.", "A shell's centre is the mean energy of the middle 80% of its filled states, over all its element's atoms, and its marks are the means around their 10% and 90% points. Its count includes its share of the bonds, so a formally empty shell has one too.", "What a shell has below the lowest energy that is counted, as in the 2s bands of N, O and F, is left out, so its count can be short.", "Energies are from the valence-band top, and states are counted down to −12 eV. A shell may have gaps between its marks, so its centre is a mean and needn't be a level. Weight in a distant band can pull a mark far out, and the centre too.", "The U lowers the filled states of the shell that it acts on and raises the empty ones, so these figures depend on its size.", "The shares of the highest filled and the lowest empty state are means over any states that are degenerate with them. Those within 0.3 eV can differ, since a flatter band nearby can outweigh that state.", "The rest of the states lies in shells that aren't named, such as most elements' outer s, or in no orbital, as between the atoms. Most metals' empty p shells aren't projected on, so their neighbours' counts and shares take in part of that weight.", "The remaining notes are on the crystal's structure and ground state.", "In our tests on oxides, the gap in r²SCAN with a U missed measured ones by 0.5 eV on average, and was about as often too wide as too narrow.", "r²SCAN+U can choose the wrong magnetic order, or give one to a crystal that really has none.", "With a U, an order of the d orbitals can distort a crystal far more than it really does."], "caution": "The crystal's structure or ground state is in some doubt; see the notes after the results.", "values": {"filled_shells": {"Ni 3d": {"electrons_per_atom": 8.2, "centre_eV": -4.53, "lower_mark_eV": -7.0, "upper_mark_eV": -3.0}, "Mn 3d": {"electrons_per_atom": 4.8, "centre_eV": -4.56, "lower_mark_eV": -7.6, "upper_mark_eV": -1.6}, "V 3d": {"electrons_per_atom": 3.0, "centre_eV": -3.84, "lower_mark_eV": -8.3, "upper_mark_eV": -0.2}, "P 3p": {"electrons_per_atom": 1.0, "centre_eV": -6.95, "lower_mark_eV": -8.4, "upper_mark_eV": -4.0}, "O 2p": {"electrons_per_atom": 5.0, "centre_eV": -4.75, "lower_mark_eV": -8.5, "upper_mark_eV": -2.2}}, "shares_within_0.3_eV_of_the_valence_band_top_percent": {"V 3d": 74, "O 2p": 22, "P 3p": 1, "the rest": 3}, "shares_within_0.3_eV_of_the_conduction_band_bottom_percent": {"V 3d": 67, "O 2p": 21, "Mn 3d": 7, "P 3p": 1, "the rest": 4}, "shares_of_the_highest_filled_state_percent": {"V 3d": 72, "O 2p": 24, "P 3p": 1, "the rest": 2}, "shares_of_the_lowest_empty_state_percent": {"V 3d": 65, "O 2p": 19, "Mn 3d": 11, "P 3p": 1, "the rest": 4}, "other_spins_edge_below_the_valence_band_top_eV": 1.69, "other_spins_edge_above_the_conduction_band_bottom_eV": 0.95, "top_and_bottom_have_opposite_spins": false}, "structure": {"cell": {"a": 8.284, "b": 8.35, "c": 8.459, "alpha": 60.62, "beta": 61.43, "gamma": 61.52}, "sites": [["Ni", "1a", 0, 0, 0], ["Ni", "1a", 0.4979, 0.5035, 0.4989], ["Mn", "1a", 0.1364, 0.1446, 0.1429], ["V", "1a", 0.3559, 0.3582, 0.3557], ["V", "1a", 0.6414, 0.6473, 0.6412], ["V", "1a", 0.8573, 0.8629, 0.8588], ["P", "1a", 0.0469, 0.752, 0.4568], ["P", "1a", 0.2499, 0.5423, 0.9567], ["P", "1a", 0.4545, 0.0435, 0.7456], ["P", "1a", 0.5402, 0.9598, 0.2478], ["P", "1a", 0.7508, 0.4573, 0.0416], ["P", "1a", 0.9503, 0.254, 0.5455], ["O", "1a", 0.0125, 0.81, 0.6148], ["O", "1a", 0.0555, 0.9156, 0.2582], ["O", "1a", 0.09, 0.7401, 0.9476], ["O", "1a", 0.1158, 0.3262, 0.4944], ["O", "1a", 0.1854, 0.3824, 0.9929], ["O", "1a", 0.2478, 0.5902, 0.4328], ["O", "1a", 0.2581, 0.0463, 0.8976], ["O", "1a", 0.3226, 0.4966, 0.1147], ["O", "1a", 0.3828, 0.9959, 0.181], ["O", "1a", 0.4095, 0.5639, 0.7578], ["O", "1a", 0.441, 0.244, 0.5824], ["O", "1a", 0.4924, 0.1189, 0.3203], ["O", "1a", 0.5105, 0.8839, 0.6681], ["O", "1a", 0.5562, 0.7598, 0.4121], ["O", "1a", 0.588, 0.4365, 0.2395], ["O", "1a", 0.6124, 0.0042, 0.8138], ["O", "1a", 0.6806, 0.5055, 0.8811], ["O", "1a", 0.7392, 0.9505, 0.0921], ["O", "1a", 0.751, 0.4179, 0.5672], ["O", "1a", 0.8148, 0.6148, 0.0094], ["O", "1a", 0.8871, 0.6805, 0.4973], ["O", "1a", 0.9103, 0.2582, 0.0527], ["O", "1a", 0.9441, 0.0953, 0.7441], ["O", "1a", 0.978, 0.1912, 0.395]], "relaxed_in": "r²SCAN+U (U = 2.4 eV on Ni, 1.7 eV on Mn and 1 eV on V)", "starting_structure": "a calculated one from the Materials Project"}, "ground_state": {"method": "r²SCAN+U", "program": "our DFT code", "energy_above_hull_meV_per_atom": 35, "magnetic_order": "ferromagnetic", "kind_of_order_is_decided_in_this_method": false}, "notes_on_the_results": {"notes": ["The remaining notes are on the crystal's structure and ground state.", "The crystal's relaxation began in space group R3 with 36 atoms in the primitive cell, and didn't keep that symmetry.", "The magnetic order is undecided, since the lowest states are too close to rank with confidence.", "The electrons with a U may settle in several states, and this is the lowest that a search found in this cell."]}, "run_times": {"this_property": ["Our DFT code, r²SCAN+U single point with density of states (36 atoms, 5×5×5 k-mesh, 8×8×8 k-mesh for the density of states, spin-polarised): 15 min on 16 vCPUs (AMD EPYC)."]}}